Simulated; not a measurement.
{"series": "The ions of Hf(OMe)X, in the gas", "what_changes": "the ligand X", "about": "These values are gathered from the members' own records, and the series may have further members that aren't given here. A pair of members is compared in the methods that have both. The methods disagree on it if two put it in opposite orders, each by more than any stated margin, and it's otherwise too close to tell if one is within that margin. Signs are counted likewise. A percentage is null where the mean size is within the margin. Agreement between methods doesn't show that they're right.", "quantities": [{"quantity": "the vertical ionisation energy, in eV", "methods_and_checks": ["Single points in PySCF, in a triple-zeta basis with diffuse functions (quadruple zeta for CCSD(T)), on ωB97X-D3(BJ) structures, with a shared spin–orbit shift and, unless the value is vertical, zero-point energy. A member may never have been made. The check that follows covers only the members that are marked as within it. On 24 measured vertical ionisation energies of transition metals' compounds (d⁰ and d¹⁰ halides and oxides, metallocenes and two carbonyls), ωB97M-V is off by a mean of 0.22 eV (2.3%), which passes the limit of 5% that was set beforehand, as do its trends."], "members": [{"member": "HfCp(OMe) (X = Cp)", "note": "In ωB97M-V, HfCp(OMe) is a mixture of spins (⟨S²⟩ is 0.26, against 0.00 for a pure singlet), and no energy is corrected for that.", "ωB97M-V": 6.29, "PBE0-D3(BJ)": 6.18, "r²SCAN-D4": 6.37, "B2GP-PLYP-D3(BJ)": 6.1, "CCSD(T)": 6.23}, {"member": "HfMe(OMe) (X = Me)", "ωB97M-V": 6.61, "PBE0-D3(BJ)": 6.37, "r²SCAN-D4": 6.19, "B2GP-PLYP-D3(BJ)": 6.48, "CCSD(T)": 6.69}, {"member": "HfCl(OMe) (X = Cl)", "ωB97M-V": 7.53, "PBE0-D3(BJ)": 7.25, "r²SCAN-D4": 7.33, "B2GP-PLYP-D3(BJ)": 7.34, "CCSD(T)": 7.5}, {"member": "Hf(NMe2)(OMe) (X = NMe2, dimethylamido)", "ωB97M-V": 6.36, "PBE0-D3(BJ)": 6.1, "r²SCAN-D4": 5.93, "B2GP-PLYP-D3(BJ)": 6.18, "CCSD(T)": 6.38}, {"member": "Hf(OMe)2 (X = OMe, methoxo)", "ωB97M-V": 6.79, "PBE0-D3(BJ)": 6.52, "r²SCAN-D4": 6.34, "B2GP-PLYP-D3(BJ)": 6.6, "CCSD(T)": 6.77}], "agreement": {"margin": 0.05, "all methods": {"on_each_member's_sign": {"agree": 5, "disagree": 0}, "on_each_pair's_order": {"agree": 7, "disagree": 2, "too_close_to_tell": 1}}, "PBE0-D3(BJ) against ωB97M-V": {"on_each_member's_sign": {"agree": 5, "disagree": 0}, "on_each_pair's_order": {"agree": 9, "disagree": 1}, "mean_difference": -0.232, "mean_absolute_difference_as_percent_of_the_mean_size": 3.5, "mean_absolute_difference_in_changes_between_members_as_percent_of_their_mean_size": 12.7}, "r²SCAN-D4 against ωB97M-V": {"on_each_member's_sign": {"agree": 5, "disagree": 0}, "on_each_pair's_order": {"agree": 7, "disagree": 2, "too_close_to_tell": 1}, "mean_difference": -0.284, "mean_absolute_difference_as_percent_of_the_mean_size": 4.7, "mean_absolute_difference_in_changes_between_members_as_percent_of_their_mean_size": 44.3}, "B2GP-PLYP-D3(BJ) against ωB97M-V": {"on_each_member's_sign": {"agree": 5, "disagree": 0}, "on_each_pair's_order": {"agree": 10, "disagree": 0}, "mean_difference": -0.176, "mean_absolute_difference_as_percent_of_the_mean_size": 2.6, "mean_absolute_difference_in_changes_between_members_as_percent_of_their_mean_size": 4.5}, "CCSD(T) against ωB97M-V": {"on_each_member's_sign": {"agree": 5, "disagree": 0}, "on_each_pair's_order": {"agree": 10, "disagree": 0}, "mean_difference": -0.002, "mean_absolute_difference_as_percent_of_the_mean_size": 0.6, "mean_absolute_difference_in_changes_between_members_as_percent_of_their_mean_size": 11.3}}}, {"quantity": "the adiabatic ionisation energy, in eV", "methods_and_checks": ["Single points in PySCF, in a triple-zeta basis with diffuse functions (quadruple zeta for CCSD(T)), on ωB97X-D3(BJ) structures, with a shared spin–orbit shift and, unless the value is vertical, zero-point energy. A member may never have been made. Each ion has the lowest form that any start reached. Other isomers weren't searched for, and may lie lower. The check that follows covers only the members that are marked as within it. On 23 measured adiabatic ionisation energies of transition metals' compounds (small oxides, carbonyls, Cp compounds and three monofluorides), ωB97M-V is off by a mean of 0.22 eV (2.9%), which passes the limit of 5% that was set beforehand, as do its trends."], "members": [{"member": "HfCp(OMe) (X = Cp)", "note": "In ωB97M-V, HfCp(OMe) is a mixture of spins (⟨S²⟩ is 0.26, against 0.00 for a pure singlet), and no energy is corrected for that.", "ωB97M-V": 5.97, "PBE0-D3(BJ)": 5.78, "r²SCAN-D4": 5.77, "B2GP-PLYP-D3(BJ)": 5.82, "CCSD(T)": 5.95}, {"member": "HfMe(OMe) (X = Me)", "ωB97M-V": 6.27, "PBE0-D3(BJ)": 5.99, "r²SCAN-D4": 5.76, "B2GP-PLYP-D3(BJ)": 6.13, "CCSD(T)": 6.37}, {"member": "HfCl(OMe) (X = Cl)", "ωB97M-V": 6.97, "PBE0-D3(BJ)": 6.63, "r²SCAN-D4": 6.6, "B2GP-PLYP-D3(BJ)": 6.82, "CCSD(T)": 7.01}, {"member": "Hf(NMe2)(OMe) (X = NMe2, dimethylamido)", "ωB97M-V": 6.02, "PBE0-D3(BJ)": 5.74, "r²SCAN-D4": 5.49, "B2GP-PLYP-D3(BJ)": 5.85, "CCSD(T)": 6.07}, {"member": "Hf(OMe)2 (X = OMe, methoxo)", "ωB97M-V": 6.32, "PBE0-D3(BJ)": 6.01, "r²SCAN-D4": 5.74, "B2GP-PLYP-D3(BJ)": 6.15, "CCSD(T)": 6.35}], "agreement": {"margin": 0.05, "all methods": {"on_each_member's_sign": {"agree": 5, "disagree": 0}, "on_each_pair's_order": {"agree": 6, "disagree": 1, "too_close_to_tell": 3}}, "PBE0-D3(BJ) against ωB97M-V": {"on_each_member's_sign": {"agree": 5, "disagree": 0}, "on_each_pair's_order": {"agree": 8, "disagree": 0, "too_close_to_tell": 2}, "mean_difference": -0.28, "mean_absolute_difference_as_percent_of_the_mean_size": 4.4, "mean_absolute_difference_in_changes_between_members_as_percent_of_their_mean_size": 14.3}, "r²SCAN-D4 against ωB97M-V": {"on_each_member's_sign": {"agree": 5, "disagree": 0}, "on_each_pair's_order": {"agree": 6, "disagree": 0, "too_close_to_tell": 4}, "mean_difference": -0.438, "mean_absolute_difference_as_percent_of_the_mean_size": 6.9, "mean_absolute_difference_in_changes_between_members_as_percent_of_their_mean_size": 40.0}, "B2GP-PLYP-D3(BJ) against ωB97M-V": {"on_each_member's_sign": {"agree": 5, "disagree": 0}, "on_each_pair's_order": {"agree": 8, "disagree": 0, "too_close_to_tell": 2}, "mean_difference": -0.156, "mean_absolute_difference_as_percent_of_the_mean_size": 2.5, "mean_absolute_difference_in_changes_between_members_as_percent_of_their_mean_size": 3.5}, "CCSD(T) against ωB97M-V": {"on_each_member's_sign": {"agree": 5, "disagree": 0}, "on_each_pair's_order": {"agree": 8, "disagree": 0, "too_close_to_tell": 2}, "mean_difference": 0.04, "mean_absolute_difference_as_percent_of_the_mean_size": 0.8, "mean_absolute_difference_in_changes_between_members_as_percent_of_their_mean_size": 11.3}}}, {"quantity": "the adiabatic electron affinity, in eV", "methods_and_checks": ["Single points in PySCF, in a triple-zeta basis with diffuse functions (quadruple zeta for CCSD(T)), on ωB97X-D3(BJ) structures, with a shared spin–orbit shift and, unless the value is vertical, zero-point energy. A member may never have been made. Each ion has the lowest form that any start reached. Other isomers weren't searched for, and may lie lower. The check that follows covers only the members that are marked as within it. On 36 measured adiabatic electron affinities of transition metals' compounds (mostly oxides and carbonyls, with only two halides), ωB97M-V is off by a mean of 0.20 eV (9.8%), which passes the limit of 12% that was set beforehand, as do its trends."], "members": [{"member": "HfCp(OMe) (X = Cp)", "note": "In ωB97M-V, HfCp(OMe) is a mixture of spins (⟨S²⟩ is 0.26, against 0.00 for a pure singlet), and no energy is corrected for that. In the reference determinant of B2GP-PLYP-D3(BJ), HfCp(OMe)⁻ is a mixture of spins (⟨S²⟩ is 0.94, against 0.75 for a pure doublet), which makes B2GP-PLYP-D3(BJ) less sure.", "ωB97M-V": 0.2, "PBE0-D3(BJ)": 0.29, "r²SCAN-D4": 0.34, "B2GP-PLYP-D3(BJ)": 0.28, "CCSD(T)": 0.37}, {"member": "HfMe(OMe) (X = Me)", "ωB97M-V": 0.23, "PBE0-D3(BJ)": 0.39, "r²SCAN-D4": 0.58, "B2GP-PLYP-D3(BJ)": 0.26, "CCSD(T)": 0.27}, {"member": "HfCl(OMe) (X = Cl)", "ωB97M-V": 0.66, "PBE0-D3(BJ)": 0.82, "r²SCAN-D4": 0.78, "B2GP-PLYP-D3(BJ)": 0.69, "CCSD(T)": 0.68}, {"member": "Hf(NMe2)(OMe) (X = NMe2, dimethylamido)", "note": "Hf(NMe2)(OMe)⁻ holds its electron so weakly that more diffuse functions might bind it markedly more.", "ωB97M-V": 0.03, "PBE0-D3(BJ)": 0.19, "r²SCAN-D4": 0.38, "B2GP-PLYP-D3(BJ)": 0.03, "CCSD(T)": 0.05}, {"member": "Hf(OMe)2 (X = OMe, methoxo)", "ωB97M-V": 0.1, "PBE0-D3(BJ)": 0.26, "r²SCAN-D4": 0.49, "B2GP-PLYP-D3(BJ)": 0.1, "CCSD(T)": 0.12}], "agreement": {"margin": 0.05, "all methods": {"on_each_member's_sign": {"agree": 4, "disagree": 0, "too_close_to_tell": 1}, "on_each_pair's_order": {"agree": 7, "disagree": 2, "too_close_to_tell": 1}}, "PBE0-D3(BJ) against ωB97M-V": {"on_each_member's_sign": {"agree": 4, "disagree": 0, "too_close_to_tell": 1}, "on_each_pair's_order": {"agree": 8, "disagree": 0, "too_close_to_tell": 2}, "mean_difference": 0.146, "mean_absolute_difference_as_percent_of_the_mean_size": 59.8, "mean_absolute_difference_in_changes_between_members_as_percent_of_their_mean_size": 10.1}, "r²SCAN-D4 against ωB97M-V": {"on_each_member's_sign": {"agree": 4, "disagree": 0, "too_close_to_tell": 1}, "on_each_pair's_order": {"agree": 7, "disagree": 1, "too_close_to_tell": 2}, "mean_difference": 0.27, "mean_absolute_difference_as_percent_of_the_mean_size": 110.7, "mean_absolute_difference_in_changes_between_members_as_percent_of_their_mean_size": 54.0}, "B2GP-PLYP-D3(BJ) against ωB97M-V": {"on_each_member's_sign": {"agree": 4, "disagree": 0, "too_close_to_tell": 1}, "on_each_pair's_order": {"agree": 9, "disagree": 0, "too_close_to_tell": 1}, "mean_difference": 0.028, "mean_absolute_difference_as_percent_of_the_mean_size": 11.5, "mean_absolute_difference_in_changes_between_members_as_percent_of_their_mean_size": 13.7}, "CCSD(T) against ωB97M-V": {"on_each_member's_sign": {"agree": 4, "disagree": 0, "too_close_to_tell": 1}, "on_each_pair's_order": {"agree": 9, "disagree": 0, "too_close_to_tell": 1}, "mean_difference": 0.054, "mean_absolute_difference_as_percent_of_the_mean_size": 22.1, "mean_absolute_difference_in_changes_between_members_as_percent_of_their_mean_size": 23.0}}}, {"quantity": "the peak of the total cross section for ionisation by electrons, in Å²", "methods_and_checks": ["The binary-encounter-Bethe (BEB) model, on PySCF's Hartree–Fock orbitals with its threshold moved to DFT's ionisation energy, or on G₀W₀'s levels from ωB97X-D3(BJ). Both have core potentials beyond Ne. On 1 measured peak cross section of a transition metal's compound, BEB on Hartree–Fock's levels is off by 0.30 Å² (2.0%), but that is too few to judge."], "members": [{"member": "HfCp(OMe) (X = Cp)", "note": "In ωB97M-V, HfCp(OMe) is a mixture of spins (⟨S²⟩ is 0.26, against 0.00 for a pure singlet), and no energy is corrected for that.", "BEB on Hartree–Fock's levels": 20.6, "BEB on G₀W₀'s levels": 23.2}, {"member": "HfMe(OMe) (X = Me)", "BEB on Hartree–Fock's levels": 12.8, "BEB on G₀W₀'s levels": 14.4}, {"member": "HfCl(OMe) (X = Cl)", "BEB on Hartree–Fock's levels": 12.2, "BEB on G₀W₀'s levels": 13.7}, {"member": "Hf(NMe2)(OMe) (X = NMe2, dimethylamido)", "BEB on Hartree–Fock's levels": 17.3, "BEB on G₀W₀'s levels": 19.7}, {"member": "Hf(OMe)2 (X = OMe, methoxo)", "BEB on Hartree–Fock's levels": 13.6, "BEB on G₀W₀'s levels": 15.5}], "agreement": {"BEB on G₀W₀'s levels against BEB on Hartree–Fock's levels": {"on_each_member's_sign": {"agree": 5, "disagree": 0}, "on_each_pair's_order": {"agree": 10, "disagree": 0}, "mean_difference": 2.0, "mean_absolute_difference_as_percent_of_the_mean_size": 13.1, "mean_absolute_difference_in_changes_between_members_as_percent_of_their_mean_size": 14.1}}}, {"quantity": "the mean static electronic polarisability, in Å³", "methods_and_checks": ["ωB97M-V without its VV10 term, in PySCF, with all electrons in x2c-TZVPPall and diffuse functions. The polarisability is the electronic part alone, from the dipole in small static fields. The check that follows covers only the members that are marked as within it. On 16 measured polarisabilities (of hydrides, halides, three metallocenes and OsO4), ωB97M-V is off by a mean of 0.31 Å³ (3.6%), which passes the limit of 6% that was set beforehand, as do its trends."], "members": [{"member": "HfCp(OMe) (X = Cp)", "note": "In ωB97M-V, HfCp(OMe) is a mixture of spins (⟨S²⟩ is 0.26, against 0.00 for a pure singlet), and no energy is corrected for that.", "ωB97M-V": 19.6}, {"member": "HfMe(OMe) (X = Me)", "ωB97M-V": 16.1}, {"member": "HfCl(OMe) (X = Cl)", "ωB97M-V": 14.4}, {"member": "Hf(NMe2)(OMe) (X = NMe2, dimethylamido)", "ωB97M-V": 19.4}, {"member": "Hf(OMe)2 (X = OMe, methoxo)", "ωB97M-V": 16.3}]}]}